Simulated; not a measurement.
{"property": "migration barrier of a dopant or an impurity", "host": "AlN", "host_structure": "wurtzite", "guest": "Fe", "defect": "interstitial Fe", "charge": 2, "unpaired_electrons": 0, "choice_of_charge": "A rough first look in r²SCAN tried the charges +3, +2, +1 and 0. This one was taken as the lowest of those over part of the gap. It needn't be the stable one at a given Fermi level.", "definition": "The highest point of the lowest path that was found on which the guest can travel without end in at least one direction, counted from the defect's lowest form (a form is a relaxed local minimum), at a fixed charge and spin. As for diffusion in equilibrium, the path needn't pass through that form, though a guest that starts there has to get out of it first. The guest may take a host atom's site while that atom stays beside it (within 3.3 Å for the lowest form, unless the path has a lower one, and about 4.7 Å on the way, or 0.3 Å more in the larger cell). It leaves out the energy to form the defect, and any trapping at others.", "method": "Plane-wave PAW DFT in our DFT code, on the host's r²SCAN lattice, with the supercell fixed and all atoms free. Forms were relaxed from many starts and joined by climbing-image elastic bands, in r²SCAN at 420 eV, in 96 sites with one mean-value k-point. The search then went on from its low forms and hops in 300 sites with the Γ point. In all it took 262 relaxations and 205 bands in r²SCAN. r²SCAN's barrier is from single points on the deciding structures, at 520 eV with one mean-value k-point. HSE06's adds to each of those the change from r²SCAN to HSE06 in the 96-site cell, where both relaxed the forms and the bands. HSE06 had no search of its own. The barrier has no spin polarisation. Single points at 420 eV, with the searches' k-points, then tested the lowest form and the highest saddle against r²SCAN's triplet and, if that lay under 2.5 eV above, against a start with opposite spins. Warnings about magnetism can come from those. A charged cell has a uniform background, and no correction, which would nearly cancel in a barrier. There is no zero-point, thermal, spin–orbit or added dispersion term.", "known_errors": "Against measured barriers of interstitials, r²SCAN missed 13 in covalent semiconductors, mostly silicon, by 0.11 eV on average (at worst 0.75 too low); 5 of H, Li and He in TiO₂, SnO₂ and In₂O₃ by 0.42 eV on average (at worst 1.15 too low); and 10 loosely measured ones, most in nitrides, by 0.43 eV on average (at worst 1.15 too low). HSE06 did about as well. None was of a halogen or in HfO₂, ZrO₂ or Al₂O₃, and a measured barrier can include trapping or be along a harder direction. The search can miss a lower form or path. A second one, with other random starts and twice the effort, moved 3 of 97 barriers by over 0.1 eV. VASP, on the same structures, came within 0.02 eV of 18 r²SCAN barriers of closed-shell defects in hosts with a gap, on average, and 0.11 at worst.", "doubts": ["Some of these results are doubtful; see the notes after them."], "migration_barrier_eV": {"r2SCAN": 3.32, "HSE06": 3.36}, "r2SCAN_barrier_is_for_travel": "within the (0 0 1) plane", "directions": {"about": "These are r²SCAN's as relaxed, and those by extent count from form A. Directions and planes are in the conventional cell, and stand for their equivalents, which together may span more dimensions than one path does. All but the lowest had a lighter search, and so are upper bounds.", "r2SCAN_barriers_by_extent_of_travel_eV": {"within the (0 0 1) plane": 3.32, "in all three dimensions": 4.19}}, "path": {"about": "Structures and energies here are r²SCAN's as relaxed, before the final single points, and energies count from form A. A letter stands for all of a form's copies by symmetry, and a hop may be taken either way. Up to five of the lowest forms are listed, with those on the path. Other atoms than those named may lie well off their sites.", "forms": {"A": {"r2SCAN_energy_eV": 0.0, "is": "Fe between the sites. Nearest to the guest are 6 N at 2.07 to 2.15 Å, 3 Al at 2.19 Å and at least 3 Al at 2.59 Å."}, "B": {"r2SCAN_energy_eV": 2.96, "is": "Fe 0.8 Å from a site of Al, with a displaced Al atom 2.3 Å from it. Nearest to the guest are 1 N at 1.81 Å and 3 N at 2.04 to 2.16 Å."}, "C": {"r2SCAN_energy_eV": 3.17, "is": "Fe between the sites. Nearest to the guest are 1 N at 1.63 Å and 3 N at 2.09 Å."}, "D": {"r2SCAN_energy_eV": 3.23, "is": "Fe between the sites. Nearest to the guest are 1 N at 1.67 Å and 1 N at 2.07 Å."}, "E": {"r2SCAN_energy_eV": 3.33, "is": "Fe between the sites. Nearest to the guest are 4 N at 1.79 to 2.18 Å and 1 Al at 2.09 Å."}}, "hops": [{"hop": 1, "between": ["A", "D"], "largest_moves": "Fe by 1.7 Å", "r2SCAN_energies_along_it_eV": [0.0, 0.38, 1.44, 2.91, 3.32, 3.23], "is_the_highest": true, "its_moments_or_occupations_change_on_the_way": true}], "a_sequence_of_hops_that_repeats": [1, 1], "at_the_highest_saddle": "Nearest to the guest are 1 N at 1.66 Å and 1 N at 2.01 Å.", "in_HSE06": "Its value is from another path than this one, which comes close in r²SCAN."}, "other_spins_with_energies_over_this_lowest_form": [{"unpaired_electrons": 4, "lowest_form_eV": {"r2SCAN": 0.25, "HSE06": -0.1}, "top_of_its_path_eV": {"r2SCAN": 1.3, "HSE06": 1.01}}, {"unpaired_electrons": 2, "lowest_form_eV": {"r2SCAN_in_the_smaller_cell": 0.62}, "top_of_its_path_eV": {"r2SCAN_in_the_smaller_cell": 1.97}}], "r2SCAN_as_relaxed_by_sites_in_the_supercell_eV": {"96": 3.37, "300": 3.31, "96, for the larger cell's form and saddle": 3.37}, "structures": {"about": "The cells are the host's r²SCAN ones. The atoms are those within 4.5 Å of the guest, in Å from it, as r²SCAN relaxed them. The saddle needn't lie beside the lowest form.", "space_group": "P6_3mc (186)", "conventional_cell_ang": [[3.107, 0.0, 0.0], [-1.553, 2.69, 0.0], [0.0, 0.0, 4.978]], "supercell_ang": [[0.0, 0.0, 14.935], [15.533, 0.0, 0.0], [-7.767, 13.452, 0.0]], "lowest_form": ["Fe 0.00 0.00 0.00", "N 0.00 1.75 1.11", "N 1.52 -0.88 1.11", "N -1.52 -0.88 1.11", "N 1.50 0.87 -1.27", "N -1.50 0.87 -1.27", "N 0.00 -1.74 -1.27", "Al 0.00 2.01 -0.85", "Al 1.74 -1.01 -0.86", "Al -1.74 -1.01 -0.85", "Al 1.61 0.93 1.80", "Al 0.00 -1.86 1.80", "Al -1.61 0.93 1.80", "Al 3.12 1.80 -0.71", "Al -3.12 1.80 -0.71", "Al 0.00 -3.60 -0.71", "Al 1.55 0.89 -3.23", "Al -1.55 0.89 -3.23", "Al 0.00 -1.79 -3.23", "N 3.12 1.80 1.17", "N -3.12 1.80 1.17", "N 0.00 -3.60 1.17", "N 0.00 3.71 -1.38", "N 3.22 -1.86 -1.38", "N -3.22 -1.86 -1.38", "Al 0.00 3.60 1.75", "Al 3.11 -1.80 1.75", "Al -3.12 -1.80 1.75", "N 1.55 0.90 3.67", "N -1.55 0.89 3.67", "N 0.00 -1.79 3.67", "N 1.56 -0.90 -3.78", "N 0.00 1.80 -3.78", "N -1.56 -0.90 -3.78"], "highest_saddle": ["Fe 0.00 0.00 0.00", "N 0.96 1.03 0.89", "N -0.83 -0.09 -1.83", "N -0.85 -1.82 0.67", "Al -1.26 -0.27 1.70", "Al 0.82 0.92 -1.92", "Al -0.84 -1.95 -1.30", "N -2.33 0.84 0.70", "Al 2.43 -0.04 1.36", "Al -2.39 0.86 -1.23", "N 2.27 -1.79 0.69", "N 2.37 -0.06 -1.88", "Al 0.75 -2.73 1.31", "Al 2.30 -1.82 -1.22", "Al 0.77 2.79 1.39", "N 0.75 -2.75 -1.81", "N 0.76 2.74 -1.88", "N -0.85 -0.05 3.41", "N -0.79 3.56 0.71", "Al -2.34 2.67 1.32", "Al -0.79 3.56 -1.19", "Al -0.86 -0.09 -3.76", "Al -2.42 -2.79 1.28", "N -2.34 2.65 -1.78", "N 2.31 -0.03 3.24", "Al 0.76 0.88 3.83", "N 3.90 0.87 0.70", "N -2.40 -2.77 -1.80", "Al 3.88 0.87 -1.20", "Al -3.98 -0.04 1.28", "N 0.74 -2.71 3.21", "N 0.76 0.87 -4.12", "N 0.74 2.68 3.26", "N -3.92 -0.04 -1.78", "N 2.32 3.59 0.71", "N -3.92 -1.83 0.70", "Al -0.80 -1.88 3.91", "Al 2.31 3.57 -1.20", "Al 2.41 -0.09 -3.78"]}, "notes_on_the_results": {"doubts": ["At the highest saddle the closed shell isn't the lowest electronic state. With opposite spins free to part, and no net moment, a single point is lower in r²SCAN by 0.57 eV; in HSE06, on r²SCAN's structure in the smaller cell, by 0.56 eV; in HSE06, at its own highest saddle in the smaller cell, by 0.86 eV. In r²SCAN a state with two unpaired electrons is 0.75 eV lower than the closed shell. The barrier as calculated is the closed shell's, and so may be too high.", "If the spin changes on the way, to 4 unpaired electrons, the barrier in r²SCAN could be as low as 1.30 eV. The crossing between the spins wasn't calculated.", "In HSE06 the form with 4 unpaired electrons is 0.10 eV lower, and its own barrier is 1.11 eV.", "If the spin changes on the way, to 2 unpaired electrons, the barrier in r²SCAN in the smaller cell could be as low as 1.97 eV. The crossing between the spins wasn't calculated."]}, "warnings_in_any_run_including_those_set_aside": {"cutoff_below_recommended": "The cutoff of 420 eV is below the recommended 500 eV.", "changed_orbitals": "An atom's p, d or f electrons moved to other orbitals or atoms between two SCF runs.", "neb_electronic_states": "The barrier may be based on energies from two different electronic states.", "neb_end_point": "The last end point is at least 0.241 eV higher than another geometry on the same side of the energy maximum, so the barrier from this end point is underestimated.", "barrier_in_doubt": "The path is highest at an end point, so it has no barrier, to the accuracy of force_tolerance.", "changed_spin": "The magnetic moment of an atom or the cell changed by 0.3 Bohr magnetons between two SCF runs.", "lost_moment": "An atom or the cell lost its initial magnetic moment."}, "run_times": ["a first look at one charge, with several r²SCAN relaxations side by side, in our DFT code (97 atoms): 427 s on 16 vCPUs (AMD EPYC).", "a stretch of the search, which is many r²SCAN relaxations and elastic bands, in our DFT code, 9 runs (97 to 301 atoms): 810 to 6,674 s each on 16 vCPUs (AMD EPYC).", "r²SCAN single point, in our DFT code, 12 runs (97 atoms): 10 to 29 s each on 16 vCPUs (AMD EPYC).", "a stretch of the search, which is many r²SCAN relaxations and elastic bands, in our DFT code (97 atoms): 3,331 s on 32 vCPUs (AMD EPYC).", "r²SCAN single point, at the higher cutoff and on the finer mesh, in our DFT code, 5 runs (301 atoms): 46 to 132 s each on 16 vCPUs (AMD EPYC).", "relaxations in r²SCAN and then in HSE06, in our DFT code, 2 runs (97 atoms): 56 to 147 s each on 16 vCPUs (AMD EPYC).", "elastic bands in r²SCAN and then in HSE06, with their ends' relaxations, in our DFT code, 3 runs (97 atoms): 657 to 984 s each on 16 vCPUs (AMD EPYC).", "HSE06 single point, in our DFT code, 2 runs (97 atoms): 46 to 92 s each on 16 vCPUs (AMD EPYC).", "r²SCAN single points that test a closed shell against spin-polarised states, in our DFT code (301 atoms): 358 s on 16 vCPUs (AMD EPYC).", "r²SCAN and HSE06 single points that test a closed shell against spin-polarised states, in our DFT code, 2 runs (97 atoms): 201 to 292 s each on 16 vCPUs (AMD EPYC)."]}